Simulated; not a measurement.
{"formula": "MnPd2Au6", "space_group": "C2/m", "property": "orbital make-up of the electronic states", "method": {"name": "r²SCAN, with Löwdin's projections of the states", "program": "our DFT code", "known_error": "In our tests on 61 crystals, our DFT code and VASP agreed within 0.05 eV on a centre and 1 point on a share nine times in ten, but another choice of orbitals often changes a share by 10 to 60% of itself, and typically moves a centre by 0.1 eV, or by 0.3 for an early metal's d and 0.7 for a metal's p."}, "notes": ["Our DFT code projects the states on free atoms' orbitals, made orthogonal by Löwdin's method, and our own script averages over energy, so counts and shares are approximate.", "A shell's centre is the mean energy of the middle 80% of its filled states, over all its element's atoms, and its marks are the means around their 10% and 90% points. Its count includes its share of the bonds, so a formally empty shell has one too.", "Energies are from the Fermi level, and states are counted down to −12 eV. A shell may have gaps between its marks, so its centre is a mean and needn't be a level. Weight in a distant band can pull a mark far out, and the centre too.", "Densities of states are of both spins, and are converged to about 5%, except beside narrow peaks and in dips. Those at the Fermi level are averaged over about 0.1 eV, so beside a steep edge they take in its tail.", "These states are calculated without spin–orbit coupling, which would split Au 5d.", "The remaining notes are on the crystal's structure and ground state.", "r²SCAN can give a metal moments that are too large, or that the real one lacks, and can choose the wrong order."], "caution": "Some of these results are doubtful; see the notes after them.", "values": {"filled_shells": {"Mn 3d": {"electrons_per_atom": 5.4, "centre_eV": -3.39, "lower_mark_eV": -5.3, "upper_mark_eV": -1.7}, "Pd 4d": {"electrons_per_atom": 9.5, "centre_eV": -2.42, "lower_mark_eV": -5.1, "upper_mark_eV": -1.1}, "Au 5d": {"electrons_per_atom": 9.7, "centre_eV": -4.37, "lower_mark_eV": -6.2, "upper_mark_eV": -2.1}}, "states_at_the_fermi_level_per_eV_per_atom": 0.27, "mean_states_per_eV_per_atom_in_ranges_from_the_fermi_level": {"−1.5 to 0 eV": 0.69, "−0.3 to 0 eV": 0.31, "0 to 0.3 eV": 0.25, "0 to 1.5 eV": 0.31}, "shares_at_the_fermi_level_percent": {"Pd 4d": 20, "Au 5d": 18, "Mn 3d": 7, "the rest": 54}, "states_at_the_fermi_level_per_eV_per_atom_of_its_element": {"Mn 3d": 0.17, "Pd 4d": 0.25, "Au 5d": 0.075}}, "structure": {"cell": {"a": 12.251, "b": 3.989, "c": 6.46, "beta": 108.32}, "sites": [["Mn", "2a", 0, 0, 0], ["Pd", "4i", 0.4463, 0, 0.6725], ["Au", "4i", 0.1081, 0, 0.6679], ["Au", "4i", 0.2206, 0, 0.3331], ["Au", "4i", 0.3392, 0, 0.9982]], "relaxed_in": "r²SCAN", "starting_structure": "a calculated one from the Alexandria database"}, "ground_state": {"method": "r²SCAN", "program": "our DFT code", "energy_above_hull_meV_per_atom": 7, "magnetic_order": "antiferromagnetic"}, "notes_on_the_results": {"notes": ["Within 1.5 eV of the Fermi level the density of states, per eV and atom and averaged over about 0.1 eV, is highest (1.73) at the lower end of that range. Within 1.5 eV of the Fermi level it is lowest (0.25) at +0.20 eV.", "The rest of the states lies in shells that aren't named, such as most elements' outer s, or in no orbital, as between the atoms. At the Fermi level it is so large that the named shells are a poor description. Most metals' empty p shells aren't projected on, so their neighbours' counts and shares take in part of that weight."]}, "run_times": {"this_property": ["Our DFT code, r²SCAN single point with density of states (18 atoms, 10×10×10 k-mesh, 17×17×17 k-mesh for the density of states, spin-polarised): 8.7 min on 16 vCPUs (AMD EPYC)."]}}